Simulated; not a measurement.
{"formula": "Li2CrV3O8", "space_group": "C2/c", "property": "effective masses", "method": {"name": "r²SCAN+U without spin–orbit coupling or phonons, as the bare bands' conductivity masses, averaged over each edge's carriers at 300 K", "program": "The DFT code and BoltzTraP2 26.3.1"}, "notes": ["A carrier's mass is the harmonic mean over directions.", "The distance to the next band is the least at one k-point, among the states within 0.1 eV of the edge.", "A density-of-states mass is that of one band with both spins which would hold as many carriers.", "The moments are held in their order, which a real crystal may have lost at 300 K. Another order, even of nearly the same energy, can halve or double a heavy mass.", "These masses can depend strongly on the U, and with the same U two codes differed by a quarter in one of our tests. Real carriers in such a crystal may hop as small polarons, which are left out.", "Coordinates of k are in the reciprocal axes of the conventional cell.", "The remaining notes are on the crystal's structure and ground state.", "In our tests on oxides, the gap in r²SCAN with a U missed measured ones by 0.5 eV on average, and was about as often too wide as too narrow.", "r²SCAN+U can choose the wrong magnetic order, or give one to a crystal that really has none."], "caution": "Some of these results are doubtful; see the notes after them.", "values": {"electron_mass_mₑ": 2.7, "electron_masses_by_direction_mₑ": {"at 4° from c": 1.6, "along b": 2.7, "at 4° from the normal to the bc plane": 10}, "electron_density_of_states_mass_mₑ": 3.2, "effective_density_of_conduction_states_at_300_K_per_cm3": 1.5e+20, "conduction_bottom_at": "zone-boundary point k = (0.5, 0.5, 0)", "distance_to_the_next_conduction_band_of_its_spin_eV": 0.0, "distance_to_the_conduction_bottom_of_the_other_spin_eV": 0.67, "hole_mass_mₑ": 3.6, "hole_masses_by_direction_mₑ": {"at 5° from c": 1.4, "at 5° from the normal to the bc plane": 11, "along b": 21}, "hole_density_of_states_mass_mₑ": 4.4, "effective_density_of_valence_states_at_300_K_per_cm3": 2.3e+20, "valence_top_at": "zone-boundary point k = (1, 0, 0)", "distance_to_the_next_valence_band_of_its_spin_eV": 0.04, "distance_to_the_valence_top_of_the_other_spin_eV": 0.89}, "structure": {"cell": {"a": 10.05, "b": 5.956, "c": 9.904, "beta": 107.59}, "sites": [["Li", "8f", 0.1857, 0.2499, 0.3109], ["Cr", "4c", 0.25, 0.25, 0], ["V", "4a", 0, 0, 0], ["V", "4b", 0, 0.5, 0], ["V", "4e", 0, 0.7589, 0.25], ["O", "8f", 0.1071, 0.2579, 0.6225], ["O", "8f", 0.1119, 0.2511, 0.1065], ["O", "8f", 0.1174, 0.4767, 0.8841], ["O", "8f", 0.1208, 0.0267, 0.8772]], "relaxed_in": "r²SCAN+U (U = 1 eV on Cr and 1 eV on V)", "starting_structure": "a calculated one from the Materials Project"}, "ground_state": {"method": "r²SCAN+U", "program": "dft", "energy_above_hull_meV_per_atom": 22, "magnetic_order": "ferrimagnetic"}, "notes_on_the_results": {"notes": ["The gap of these bands, 0.51 eV, is well under HSE06's, 1.55, but HSE06 can overstate the gaps of such compounds, so either may be the nearer.", "The real crystal may be a metal, without these band edges."], "on_the_method": {"known_error": "We have no test on magnets or on bands as narrow as its holes', whose masses depend strongly on the functional and the U, and whose real carriers often hop as small polarons."}}, "run_times": {"this_property": ["r²SCAN+U single point with band energies, 5 runs (28 atoms, 192 k-points, spin-polarised): from 75 s (bands at 57 k-points) to 2.9 min (bands at 320 k-points) on 16 vCPUs, summing to 10 min.", "BoltzTraP2, band interpolation and Boltzmann transport (28 atoms, 12 bands, 579 irreducible k-points): 8 s on 4 vCPUs (AMD EPYC).", "Together these used 2.7 vCPU-hours."]}}